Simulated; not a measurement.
{"formula": "K2SbF5", "space_group": "Cmcm", "property": "surface energy and band edges", "of": {"face": "(1 3 0)", "termination": "Sb (out of KSb), with 2 F at 1.18 Å, K at 1.50 Å, F at 1.60 Å, K (out of KSb) at 1.68 Å and 2 F at 2.21 Å beneath it as cut"}, "method": {"name": "r²SCAN on a slab", "program": "dft"}, "notes": ["The cut isn't flat, but goes round some atoms.", "The cut breaks 18.7 K–F (2.90 to 3.22 Å) and 5.3 Sb–F (2.09 Å) bonds per nm², for the two new faces together.", "The slab is bare and stoichiometric. A learned potential (PET-OMat) chose its cut and starting positions, from which r²SCAN relaxed it, with its middle held.", "The values leave out spin–orbit coupling.", "The remaining notes are on the crystal's structure and ground state.", "The gap of a halide in r²SCAN is typically 25 to 35% too narrow, by our tests."], "caution": "Some of these results are doubtful; see the notes after them.", "structure": {"cell": {"a": 6.225, "b": 13.275, "c": 6.55}, "sites": [["K", "4c", 0, 0.0612, 0.25], ["K", "4c", 0, 0.7441, 0.25], ["Sb", "4c", 0, 0.411, 0.25], ["F", "4c", 0, 0.2635, 0.25], ["F", "16h", 0.238, 0.381, 0.0337]], "relaxed_in": "r²SCAN", "starting_structure": "a measured one from the Crystallography Open Database", "slab": {"atoms": 48, "thickness_A": 10.8, "surface_cell": {"a": 6.55, "b": 11.46, "gamma": 90.0}}}, "values": {"surface_energy_J_per_m2": null, "ionisation_energy_eV": null, "electron_affinity_eV": null}, "ground_state": {"method": "r²SCAN", "program": "dft", "energy_above_hull_meV_per_atom": 0, "magnetic_order": "none"}, "notes_on_the_results": {"notes": ["More than 3.5 Å below the face, neighbouring atoms move 0.9 Å against each other as the slab relaxes, so it may no longer be a piece of this crystal. So its figures are unreliable, and none is given as a value."], "on_the_method": {"known_error": "None applies, since it gives no value."}}, "run_times": {"this_property": ["The learned potential PET-OMat, first guess at the structure, which DFT may not use (16 atoms): 12 s on 4 vCPUs (AMD EPYC).", "The learned potential PET-OMat, screening and relaxations of candidate slabs, 4 runs (at most 128 atoms): from 94 s (1 face) to 9.6 min (13 faces) on 16 vCPUs (Intel Xeon), summing to 17 min.", "r²SCAN relaxation in a fixed cell, 8 runs (cell with vacuum): from 14 s (32 atoms, 9 k-points, 8 steps) to 1.7 min (128 atoms, 4 k-points, 9 steps) on 16 vCPUs (AMD EPYC), summing to 5.8 min.", "r²SCAN single point, 8 runs (cell with vacuum): from 14 s (32 atoms, 16 k-points) to 89 s (128 atoms, 6 k-points) on 16 vCPUs (AMD EPYC), summing to 4.5 min.", "r²SCAN single point, 5 runs: from 11 s (16 atoms, 4×4×4 k-mesh) to 24 s (16 atoms, 66 k-points) on 4 vCPUs (AMD EPYC), summing to 83 s.", "r²SCAN single point with band energies, 3 runs (cell with vacuum): from 19 s (48 atoms, 16 k-points, bands at 13 k-points) to 2.3 min (128 atoms, 6 k-points, bands at 12 k-points) on 16 vCPUs (AMD EPYC), summing to 3.5 min.", "r²SCAN single point with band energies, 2 runs (16 atoms, bands at 1 k-point): 7 s (3×3×3 k-mesh) and 8 s (36 k-points) on 4 vCPUs (AMD EPYC).", "HSE06 single point with band energies (16 atoms, 3×3×3 k-mesh, bands at 5 k-points): 17 s on 16 vCPUs (AMD EPYC).", "HSE06 single point, 2 runs (4 k-points, cell with vacuum): 29 s (32 atoms) and 59 s (48 atoms) on 16 vCPUs.", "Together these used 8.7 vCPU-hours.", "These runs were for 5 cuts of its faces together."]}}